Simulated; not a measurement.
{"formula": "TiVRh6", "space_group": "P4/mmm", "property": "electric field gradients and quadrupole couplings", "method": {"name": "r²SCAN", "program": "dft", "known_error": "In our tests on 74 crystals, 83 quadrupole couplings of various elements lay typically 10% from the measured ones, and within 25% four times in five, though small ones can be far off."}, "notes": ["The gradients are for atoms at rest. Vzz is the tensor's principal value of largest size. A coupling is the size of eQVzz/h, for the isotope's tabulated quadrupole moment Q (Stone, IAEA, INDC(NDS)-0833, 2021). A site's number counts its element's sites in the structure's order."], "caution": "Some of these results are doubtful; see the notes after them.", "structure": {"cell": {"a": 3.797, "c": 7.597}, "sites": [["Ti", "1a", 0, 0, 0], ["V", "1b", 0, 0, 0.5], ["Rh", "1c", 0.5, 0.5, 0], ["Rh", "1d", 0.5, 0.5, 0.5], ["Rh", "4i", 0, 0.5, 0.2557]], "relaxed_in": "r²SCAN", "starting_structure": "a calculated one from the Alexandria database"}, "values": {"sites": {"Ti": {"Vzz_1e21_V_per_m2": 0.15, "asymmetry": 0.0, "isotope": "49Ti", "quadrupole_coupling_size_MHz": 0.91, "highest_NQR_line_MHz": 0.195}, "V": {"Vzz_1e21_V_per_m2": -0.05, "asymmetry": 0.0, "Vzz_axis": "along c", "isotope": "51V", "quadrupole_coupling_size_MHz": 0.063, "highest_NQR_line_MHz": 0.013}, "Rh1": {"Vzz_1e21_V_per_m2": -3.57, "asymmetry": 0.0}, "Rh2": {"Vzz_1e21_V_per_m2": -2.48, "asymmetry": 0.0}, "Rh3": {"Vzz_1e21_V_per_m2": -2.9, "asymmetry": 0.01}}}, "ground_state": {"method": "r²SCAN", "program": "dft", "energy_above_hull_meV_per_atom": 0, "magnetic_order": "none"}, "notes_on_the_results": {"notes": ["At V, a coarser mesh of k-points changes the gradient by 12%.", "By Löwdin's projections, V's d orbitals hold 3.79 electrons, and dxy + dx²−y² − (dxz + dyz)/2 − dz² is +0.01, with z along the axis of Vzz. These counts move charge from anions to cations, so they compare only between sites with like neighbours, and to about 0.03 electron. A positive imbalance makes Vzz more positive, but uneven p orbitals, which aren't counted, often outweigh it.", "At Ti, Rh1, Rh2 and Rh3, a coarser mesh of k-points may change the gradient by up to a quarter, or by 0.04 × 10²¹ V/m² where it is small."]}, "run_times": {"this_property": ["r²SCAN single point with electric field gradients (8 atoms, 3,584 k-points): 18 s on 16 vCPUs (AMD EPYC).", "r²SCAN single point with electric field gradients (8 atoms, 1,690 k-points): 34 s on 4 vCPUs (AMD EPYC).", "r²SCAN single point (8 atoms, 810 k-points): 22 s on 4 vCPUs (AMD EPYC).", "Together these used 8.5 vCPU-minutes."]}}